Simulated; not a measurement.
{"formula": "HgP2", "space_group": "Pna2_1", "property": "point defect", "of": {"defect": "O on P's site", "site": ["P", "4a", 0.0082, 0.7289, 0.1547]}, "method": {"name": "r²SCAN supercell at one k-point, searched from several starting structures in PBEsol, corrected for its size, and set against HSE06's band edges", "program": "VASP 6.6.1, with our DFT code for the band edges and the permittivity, and pydefect 0.10.1 for the correction", "known_error": "Twenty donors' levels were 0.15 eV from measured ones on average, but the seven deeper than 0.1 eV were 0.4 off and the worst 1.4; formation energies were 0.5 eV off for Schottky and Frenkel pairs, nearly all in halides, and a like calculation of neutral oxygen vacancies was 0.8 eV off."}, "notes": ["O₂ is taken as no richer than at 1000 K and 1 bar, and all else is at 0 K.", "Only the nearest neighbours are listed, so longer bonds may be left out.", "The remaining notes are on the crystal's structure and ground state.", "The gap in r²SCAN is typically 20 to 30% too narrow, by our tests."], "structure": {"cell": {"a": 9.863, "b": 5.447, "c": 5.154}, "sites": [["Hg", "4a", 0.1582, 0.1092, 0], ["P", "4a", 0.0082, 0.7289, 0.1547], ["P", "4a", 0.1195, 0.437, 0.3492]], "relaxed_in": "r²SCAN", "starting_structure": "a calculated one from the Open Quantum Materials Database"}, "values": {"host_band_gap_eV": 1.92, "stable_charges": [1, -1], "transition_levels": [{"charges": "+1/-1", "above_valence_band_eV": 1.07, "below_conduction_band_eV": 0.85}], "formation_energy_with_fermi_level_at_valence_band_top_eV": {"+1": 0.97, "0": 2.27, "-1": 3.1}, "formation_energy_with_fermi_level_in_mid_gap_eV": 1.93, "growth_for_these_energies": {"favours_the_defect": "most", "chemical_potentials_from_elements_at_0_K_eV": {"O": -2.96, "P": -0.01}, "in_equilibrium_with": ["elemental Hg", "solid P₂O₅ from the Materials Project"]}, "capture_of_a_carrier": {"charge_before": 0, "captures": "electron", "zero_phonon_line_eV": 1.08, "relaxation_energy_eV": 0.44, "mean_phonon_energy_meV": 28, "huang_rhys_factor": null, "classical_barrier_to_nonradiative_capture_eV": 0.24, "emission_peak_if_radiative_eV": 0.64, "emission_width_at_300_K_eV": 0.37}}, "ground_state": {"method": "r²SCAN", "program": "our DFT code", "energy_above_hull_meV_per_atom": 0, "magnetic_order": "none"}, "notes_on_the_results": {"notes": ["Charges from +1 to −1 were calculated, in a supercell of 48 atoms whose images lie 10.9 Å apart. There, at one mean-value k-point, away from Γ, VASP relaxed ten defect structures with PBEsol, and then, with r²SCAN, the best at each charge that the defect held. A relaxation stops, often at its first step in the second functional, once it is predicted to gain under 4 meV more in the first or 8 meV in the second, and that gain is counted. One that runs out of steps may have up to 50 meV left. The size correction (after Kumagai and Oba) uses a static permittivity of 14.2 to 16.3 by axis. Of two sites it is on the one that is lowest at a charge of +1, by 0.44 eV in PBEsol. Its other charges were started only there, and on another site its levels may differ.", "Aligned by the mean electrostatic potential, HSE06's valence-band top lies 0.25 eV below r²SCAN's, and its conduction-band bottom 0.20 eV above r²SCAN's, whose gap is 1.46 eV with the supercell's settings. These values leave out spin–orbit coupling, which widens the ground state's gap by 0.02 eV. Unless it is said below, a deep level stays put while those edges move, so its depth changes by that edge's shift.", "The level (+1/−1) takes more than one electron at once (negative U), and there the charge 0 lies 0.23 eV higher.", "At a charge of +1, it has 2 P at 1.68 to 1.72 Å, where P had 2 P at 2.18 to 2.21 Å and 1 Hg at 2.58 Å (of which 1 Hg is now 3.31 Å away), and lies 0.5 Å off the site. At a charge of −1, it has 1 P at 1.55 Å and 1 Hg at 2.64 Å, where P had 2 P at 2.18 to 2.21 Å and 1 Hg at 2.58 Å (of which 1 P is now 2.88 Å away), and lies 0.9 Å off the site.", "At a charge of 0 the defect can capture an electron from the conduction-band bottom, which frees 1.08 eV. The atoms then move, by 8.0 amu^½ Å in mass-weighted distance, and give 0.44 eV to phonons, so the emission peaks at 0.64 eV. Of that relaxation, 0.03 eV is the correction for the cell's size, mostly for the ions' polarisation beyond it. The motion and its forces are only those within the cell. By the forces that set off that motion, the phonons' mean energy is 28 meV, and so the Huang–Rhys factor is 16. That makes the band 0.26 eV wide at half its height in the cold, and 0.37 eV at 300 K. The two states' parabolas cross 0.24 eV up, which is the classical barrier to capture without light. Any error in HSE06's gap passes into these energies. This capture is at the level (0/−1), 0.84 eV above the valence-band top and 1.08 eV below the conduction-band bottom. That isn't among the levels above, since the state at a charge of 0 misses being stable by 0.23 eV where it comes nearest. In that state, with one unpaired electron and 59% of the atoms' spin on one P and one O, it has 1 P at 1.56 Å, where P had 2 P at 2.18 to 2.21 Å and 1 Hg at 2.58 Å (of which 1 Hg is now 2.97 Å away and 1 P is now 2.57 Å away), and lies 0.6 Å off the site. Stiff modes rule the phonons' mean energy, and far softer ones the atoms' motion, so that Huang–Rhys factor can't be trusted. In our tests in GaN, this method's emission peaks were 0.15 to 0.9 eV too low."]}, "run_times": {"this_property": ["Our DFT code, r²SCAN single point (12 atoms, 36 k-points): 10 s on 4 vCPUs (AMD EPYC).", "Our DFT code, HSE06 single point with band energies (12 atoms, 64 k-points, bands at 4 k-points): 1.9 min on 16 vCPUs (AMD EPYC).", "Our DFT code, r²SCAN single point with band energies (12 atoms, 64 k-points, bands at 4 k-points): 13 s on 4 vCPUs (AMD EPYC).", "Our DFT code, r²SCAN DFPT Γ-point phonons, permittivity and Born charges with their ground state (12 atoms, 72 k-points, 196-point k-mesh for the density and further k-points of its own for the field's response): 87 s on 16 vCPUs (AMD EPYC).", "pydefect, finite-size charge corrections, 11 runs: 2 to 3 s each on 4 vCPUs (AMD EPYC), summing to 32 s.", "Its runs, timed or not, include those on the perfect crystal, and any on an element, but not those behind its hull of competing phases."]}}